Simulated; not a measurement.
{"formula": "Tl4CeBi3S8", "space_group": "R-3m", "property": "relaxed structure and formation energy", "method": {"name": "r²SCAN+rVV10", "program": "dft", "known_error": "On compounds with a large volume per atom in our tests, it missed measured formation enthalpies by 0.06 eV per atom and volumes by 1.7% on average. Its competing phases and elements may have used any of our builds. Put on one zero, their energies agreed within 0.13 meV per atom in nine of ten, but about one magnetic run in fifty ended in another state."}, "notes": ["A learned potential took the relaxation's first steps, and DFT finished it. No distortion of lower symmetry was looked for, except any that an order of spins or orbitals brings, so the crystal may be unstable against one.", "The values with spin–orbit coupling rest on a further run, with no atom moved and the spins started along c. All the others leave it out. In our tests on four compounds of Pb, formation energies lay 0.12 eV per atom below measured enthalpies on average without the coupling, and 0.03 below with it.", "The hull is built from a list of measured and predicted phases of these elements, in the same method. Most of those were relaxed by a learned potential and then loosely by DFT, which in a few left the potential's cell as it was.", "Without spin–orbit coupling, which lowers free atoms of Tl, Pb, Bi and Po, the cohesive energy is too high.", "A label such as Tl1 counts that element's sites, in the structure's order.", "The formation energy is relative to hcp Tl, fcc Ce, rhombohedral Bi and orthorhombic S₈.", "Our list of phases has no other structure of this formula, so none was compared.", "r²SCAN leaves the 4f electron of trivalent Ce at the Fermi level, which can make an insulator a metal. A partly filled 4f shell has several states in r²SCAN, and a calculation can end in one that is up to 0.1 eV per atom above the lowest.", "Beside the open 4f shell of trivalent Ce, Eu or Yb, the gap in r²SCAN+rVV10 usually opens at the 4f levels, and was 4 to 8 times too narrow in our tests on five oxides.", "r²SCAN+rVV10 can choose the wrong magnetic order, or give one to a crystal that really has none.", "The moment on Ce is the spin alone, without the orbital moment, which opposes the spin and is usually larger."], "caution": "Some of these results are doubtful; see the notes after them.", "values": {"formation_energy_eV_per_atom": -0.797, "energy_above_hull_meV_per_atom": 0, "cohesive_energy_eV_per_atom": 3.67, "band_gap_eV": 0.1, "density_g_per_cm3": 7.05, "volume_Å3_per_atom": 27.09, "magnetic_order": "antiferromagnetic", "kind_of_order_is_decided_in_this_method": false, "net_moment_μB_per_formula_unit": 0.0, "formation_energy_with_spin_orbit_eV_per_atom": -0.698, "band_gap_with_spin_orbit_eV": 0.0, "dimensions_of_bonding": 3, "is_polar": false, "nearest_neighbours_Å": {"Bi–S": 2.84, "Ce–S": 2.84, "Tl–S": 3.19}, "neighbours": {"Tl1": "6 S at 3.19 Å [TlS₆ octahedron, angles 80 to 100°]", "Tl2": "6 S (2 at 3.19 and 4 at 3.20 Å) [TlS₆ octahedron, angles 80 to 100°]", "Ce": "6 S at 2.84 Å [CeS₆ octahedron, angles 87 to 93°]", "Bi": "6 S (4 at 2.84 and 2 at 2.85 Å) [BiS₆ octahedron]", "S1": "3 Bi at 2.85 Å and 3 Tl at 3.19 Å", "S2": "2 Bi at 2.84 Å, 1 Ce at 2.84 Å and 3 Tl (1 at 3.19 and 2 at 3.20 Å)"}, "lowest_mixture_of_other_formulas": [{"formula": "TlBiS2", "space_group": "R-3m", "share_of_atoms": 0.444, "formation_energy_eV_per_atom": -0.502, "structure_is_from": "the Materials Project"}, {"formula": "Tl4Bi2S5", "space_group": "Pnma", "share_of_atoms": 0.382, "formation_energy_eV_per_atom": -0.49, "structure_is_from": "the Materials Project"}, {"formula": "Ce3S5", "space_group": "Pnma", "share_of_atoms": 0.167, "formation_energy_eV_per_atom": -2.321, "structure_is_by_analogy": true}, {"formula": "Bi", "share_of_atoms": 0.007}], "energy_above_that_mixture_meV_per_atom": 0}, "structure": {"cell": {"a": 8.241, "c": 22.105}, "sites": [["Tl", "3a", 0, 0, 0], ["Tl", "9e", 0.5, 0, 0], ["Ce", "3b", 0, 0, 0.5], ["Bi", "9d", 0.5, 0, 0.5], ["S", "6c", 0, 0, 0.2375], ["S", "18h", 0.167, 0.833, 0.5701]], "relaxed_in": "r²SCAN+rVV10", "before_relaxation": {"source": "a calculated one from the Alexandria database", "space_group": "R-3m", "cell": {"a": 8.322, "c": 22.398}, "sites": [["Tl", "3a", 0, 0, 0], ["Tl", "9e", 0.5, 0, 0], ["Ce", "3b", 0, 0, 0.5], ["Bi", "9d", 0.5, 0, 0.5], ["S", "6c", 0, 0, 0.2366], ["S", "18h", 0.1653, 0.8347, 0.5688]]}}, "notes_on_the_results": {"notes": ["Through its 6 S, Tl1 shares edges with 6 Tl and 6 Bi, and corners with 6 Ce. Through its 6 S, Tl2 shares edges with 6 Tl, 2 Ce and 4 Bi, and corners with 6 Bi. Through its 6 S, Ce shares edges with 6 Tl and 6 Bi, and corners with 6 Tl. Through its 6 S, Bi shares edges with 6 Tl, 2 Ce and 4 Bi, and corners with 6 Tl.", "The magnetic order is undecided, since the lowest states are too close to rank with confidence. The spins lie 8.2 Å or more apart and hardly couple, so they would be paramagnetic at all but the lowest temperatures.", "Whether the band gap is direct is left open, since the calculated cell, of 32 atoms, is nearly 8 copies of a smaller one, whose bands it folds together.", "With spin–orbit coupling it has no gap, as the valence and conduction bands overlap by at least 0.21 eV."]}, "run_times": {"relaxation_and_ground_state": ["The learned potential PET-MAD, first guess at the structure, which DFT may not use (16 atoms): 10 s on 4 vCPUs (Intel Xeon).", "r²SCAN+rVV10 single point (16 atoms, 25 k-points, spin-polarised): 1.7 min on 4 vCPUs (Intel Xeon).", "r²SCAN+rVV10 relaxation, 3 runs (spin-polarised): from 17 s (16 atoms, 8×8×8 k-mesh, 2 steps) to 1.8 min (32 atoms, 256 k-points, 2 steps) on 16 vCPUs, summing to 2.8 min.", "r²SCAN+rVV10 single point, 9 runs (light settings): from 6 s (16 atoms, 4×4×4 k-mesh, spin-polarised) to 57 s (32 atoms, 64 k-points, spin-polarised) on 16 vCPUs, summing to 3.0 min.", "r²SCAN+rVV10 single point with band energies, 3 runs (32 atoms, spin-polarised): from 44 s (32 k-points, bands at 12 k-points) to 2.3 min (256 k-points, bands at 78 k-points) on 16 vCPUs, summing to 4.5 min.", "r²SCAN+rVV10+SOC single point with band energies (32 atoms, 32 k-points, bands at 12 k-points): 76 s on 16 vCPUs (AMD EPYC).", "Together these used 3.2 vCPU-hours."]}}